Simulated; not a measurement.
{"formula": "Li2Se", "space_group": "Fm-3m", "property": "relaxed structure and ground state", "method": {"name": "vdW-DF2", "program": "VASP 6.6.1", "in_general": "The crystal is relaxed with density functional theory in VASP, a plane-wave PAW code, using vdW-DF2, a nonlocal van der Waals functional, with spin. DFT starts from a learned potential's guess (PET-MAD or PET-OMat) where that lies near the starting structure, and from the starting structure too where the guess goes far. A few collinear magnetic orders are tried wherever a moment survives, and the relaxation keeps the starting symmetry unless such an order lowers it. All this is at 0 K, for perfectly ordered crystals, without zero-point energy, spin–orbit coupling or a Hubbard U. VASP gives the energies, forces and stresses, and our own optimiser moves the atoms and the cell, with the stress corrected for the finite cutoff."}, "values": {"volume_Å3_per_atom": 18.8, "density_g_per_cm3": 2.73, "formation_energy_eV_per_atom": -1.406, "band_gap_eV": 3.16, "least_direct_gap_eV": 3.32, "magnetic_order": "none"}, "structure": {"cell": {"a": 6.087}, "sites": [["Li", "8c", 0.25, 0.25, 0.25], ["Se", "4a", 0, 0, 0]], "relaxed_in": "vdW-DF2", "starting_structure": "a measured one from the Crystallography Open Database", "before_relaxation": {"space_group": "Fm-3m", "cell": {"a": 6.005}, "sites": [["Li", "8c", 0.25, 0.25, 0.25], ["Se", "4a", 0, 0, 0]]}}, "measured": ["Measured at an unlisted temperature: a = 6.005 Å (Zintl et al., Zeitschrift für Elektrochemie und angewandte physikalische Chemie 40, 588, 1934; COD 1011373). Cells that old were often given in kX units, and so may be 0.2% too short. The relaxed volume is 4.2% larger."], "notes_on_the_results": {"notes": ["Relaxed Li₂Se: space group Fm-3m, 3 atoms in the primitive cell, 18.80 Å³ per atom, 2.73 g/cm³", "Neighbours: Li has 4 Se at 2.64 Å [LiSe₄ tetrahedron]. Se has 8 Li at 2.64 Å [SeLi₈ cube]. The shortest Li–Li distance is 3.04 Å.", "Formation energy: −1.406 eV per atom, from bcc Li (space group Im-3m) and trigonal Se (space group P3_121).", "Magnetism: no moments survive from a start with parallel spins.", "Band gap (vdW-DF2): 3.16 eV, indirect, from Γ to X. The least direct gap is 3.32 eV, at Γ."]}, "run_times": {"this_calculation": ["VASP, vdW-DF2 single point, 2 runs (3 atoms): 7 s (7×7×7 k-mesh) and 11 s (5×5×5 k-mesh, spin-polarised, light settings) on 16 vCPUs (AMD EPYC).", "The learned potential PET-OMat, finite-difference Hessian to precondition DFT's relaxation (3 atoms): 13 s on 4 vCPUs (AMD EPYC).", "VASP, vdW-DF2 relaxation (3 atoms, 5×5×5 k-mesh, 3 steps): 22 s on 16 vCPUs (AMD EPYC).", "VASP, vdW-DF2 single point with band energies (3 atoms, 6×6×6 k-mesh, bands at 52 k-points): 20 s on 16 vCPUs (AMD EPYC).", "Together these used 17 vCPU-minutes."]}}